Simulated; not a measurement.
{"formula": "Sr2RhO4", "space_group": "I4/mmm", "property": "shifts of the vibrations at Γ with pressure", "method": {"name": "harmonic modes at Γ, from force constants by displacements in r²SCAN, in cells with 2% less and more volume, with the shape and atoms relaxed, in the same magnetic order", "program": "The DFT code, with our own scripts for the modes and their slopes", "known_error": "In our only test on a metal, Sb, the slope was nearly twice the measured one, while in 14 insulators without moments, half of 62 measured slopes, all under 10 cm⁻¹ per GPa, were met within 0.4."}, "notes": ["A Grüneisen parameter is −d ln ν/d ln V, and a slope is that times the frequency over the bulk modulus, both at zero pressure and 0 K.", "In our tests, two codes' Grüneisen parameters differed by up to 0.15 for lines above 170 cm⁻¹, and mostly by up to 0.4 for those from 90 to 150, and none under 90 was compared. For a line near 90 cm⁻¹ that pressure softens fast, they were −5.9 and −4.4.", "In our tests on 20 non-magnetic metals in r²SCAN, 1.5 times the k-points along each axis changed the highest line's Grüneisen parameter by 3% or less in 18, and by 10 and 14% in the other two.", "The k-points can move a metal's low modes far: in our tests a denser mesh raised one by half in one metal, and made a large imaginary one real in another.", "Wavevectors q are in the reciprocal axes of the conventional cell.", "The remaining notes are on the crystal's structure and ground state.", "A real form can lie above another if it is made at high pressure or temperature. DFT can also misrank two forms, as r²SCAN puts rutile above anatase, and hcp Co above bcc.", "Without a U, r²SCAN can turn an insulating oxide or halide with moments into a metal.", "r²SCAN can give a metal moments that are too large, or that the real one lacks, and can choose the wrong order."], "caution": "Some of these results are doubtful; see the notes after them.", "values": {"highest_mode_slope_cm-1_per_GPa": 11.3, "highest_mode_gruneisen_parameter": 2.51, "least_gruneisen_parameter_of_modes_from_50_cm-1": 0.44, "modes": [{"frequency_cm-1": 112, "symmetry": "Eg", "allowed_in": "Raman", "gruneisen_parameter": 2.6, "slope_cm-1_per_GPa": 2.1, "kinetic_energy_and_motion": "Sr 100%"}, {"frequency_cm-1": 129, "symmetry": "Eu", "allowed_in": "infrared", "gruneisen_parameter": 2.1, "slope_cm-1_per_GPa": 1.9, "kinetic_energy_and_motion": "Sr 45%, Rh 37%, O 19%"}, {"frequency_cm-1": 190, "symmetry": "A2u", "allowed_in": "infrared", "gruneisen_parameter": 2.76, "slope_cm-1_per_GPa": 3.7, "kinetic_energy_and_motion": "Sr 48%, Rh 36%, O 16%"}, {"frequency_cm-1": 191, "symmetry": "B2u", "allowed_in": "neither Raman nor infrared", "gruneisen_parameter": 1.26, "slope_cm-1_per_GPa": 1.7, "kinetic_energy_and_motion": "O 100%"}, {"frequency_cm-1": 199, "symmetry": "Eu", "allowed_in": "infrared", "gruneisen_parameter": 2.4, "slope_cm-1_per_GPa": 3.4, "kinetic_energy_and_motion": "O 96%"}, {"frequency_cm-1": 202, "symmetry": "A1g", "allowed_in": "Raman", "gruneisen_parameter": 2.14, "slope_cm-1_per_GPa": 3.1, "kinetic_energy_and_motion": "Sr 100%"}, {"frequency_cm-1": 235, "symmetry": "Eg", "allowed_in": "Raman", "gruneisen_parameter": 1.16, "slope_cm-1_per_GPa": 1.9, "kinetic_energy_and_motion": "O 100%"}, {"frequency_cm-1": 264, "symmetry": "A2u", "allowed_in": "infrared", "gruneisen_parameter": 0.44, "slope_cm-1_per_GPa": 0.8, "kinetic_energy_and_motion": "O 74%, Rh 26%"}, {"frequency_cm-1": 298, "symmetry": "Eu", "allowed_in": "infrared", "gruneisen_parameter": 0.84, "slope_cm-1_per_GPa": 1.8, "kinetic_energy_and_motion": "O 77%, Rh 23%"}, {"frequency_cm-1": 463, "symmetry": "A2u", "allowed_in": "infrared", "gruneisen_parameter": 2.22, "slope_cm-1_per_GPa": 7.3, "kinetic_energy_and_motion": "O 91%; stretches Rh–O"}, {"frequency_cm-1": 555, "symmetry": "A1g", "allowed_in": "Raman", "gruneisen_parameter": 1.56, "slope_cm-1_per_GPa": 6.2, "kinetic_energy_and_motion": "O 100%; stretches Rh–O"}, {"frequency_cm-1": 628, "symmetry": "Eu", "allowed_in": "infrared", "gruneisen_parameter": 2.51, "slope_cm-1_per_GPa": 11.3, "kinetic_energy_and_motion": "O 90%; stretches Rh–O"}], "bulk_modulus_GPa": 140, "percent_change_of_axes_for_1_percent_of_volume": {"a": 0.31, "c": 0.38}}, "structure": {"cell": {"a": 3.889, "c": 12.643}, "sites": [["Sr", "4e", 0, 0, 0.3545], ["Rh", "2a", 0, 0, 0], ["O", "4c", 0, 0.5, 0], ["O", "4e", 0, 0, 0.162]], "relaxed_in": "r²SCAN", "starting_structure": "a calculated one from the Materials Project"}, "ground_state": {"method": "r²SCAN", "program": "dft", "energy_above_hull_meV_per_atom": 12, "magnetic_order": "ferromagnetic", "kind_of_order_is_decided_in_this_method": false}, "notes_on_the_results": {"notes": ["If it's really a metal, free electrons largely hide the infrared lines.", "Its harmonic spectrum, by frozen waves, has a mode of 137i cm⁻¹ at q = (1/2, 1/2, 0), so the crystal may distort at 0 K, and all of this is for the undistorted structure. r²SCAN can invent an imaginary mode in a magnetic metal: in our test it gave a stable ferromagnet (hcp Co) a large one, in two programs.", "The remaining notes are on the crystal's structure and ground state.", "The crystal lies 12 meV per atom above another structure of this formula, one from the Materials Project in space group I4_1/acd.", "The magnetic order is undecided, since the lowest states are too close to rank with confidence.", "The ground state leaves out spin–orbit coupling, which is strong on Rh, and can change or remove the moments, and with them the order and any gap."]}, "run_times": {"this_property": ["r²SCAN relaxation in a fixed cell, 5 runs (7 atoms, 972 k-points, spin-polarised): from 10 s (2 steps) to 15 s (4 steps) on 16 vCPUs (AMD EPYC), summing to 62 s.", "r²SCAN finite-difference Γ-point phonons with their ground state, 3 runs (7 atoms, 972 k-points, spin-polarised): 2.1 to 5.5 min each on 16 vCPUs, summing to 13 min.", "Together these used 3.7 vCPU-hours."]}}